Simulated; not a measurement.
{"formula": "Mg2GeSe4", "space_group": "Pnma", "property": "Bader charges", "method": {"name": "r²SCAN, with Bader's analysis of the density", "program": "our DFT code", "known_error": "In our tests on over 100 crystals, our DFT code's and VASP's mean charges of an element differed by 0.01 e in the median, and by about 0.3 e at most, in perchlorates, where our DFT code's match a calculation with all the electrons."}, "notes": ["A Bader charge is not an oxidation state: in a salt it's usually smaller, and in an alloy it also counts how the atoms share the space.", "Our own script averages the atoms' charges, and gives any maximum of the density on a bond between two like atoms of a non-metal or metalloid to those atoms.", "The remaining notes are on the crystal's structure and ground state.", "The gap in r²SCAN is typically 20 to 30% too narrow, by our tests."], "caution": "The crystal's structure or ground state is in some doubt; see the notes after the results.", "values": {"mean_charges_e": {"Mg": 1.68, "Ge": 1.06, "Se": -1.11}, "mean_basin_volumes_Å3": {"Mg": 6.2, "Ge": 15.7, "Se": 35.0}}, "structure": {"cell": {"a": 13.503, "b": 7.856, "c": 6.341}, "sites": [["Mg", "4a", 0, 0, 0], ["Mg", "4c", 0.2312, 0.25, 0.4968], ["Ge", "4c", 0.4116, 0.25, 0.9108], ["Se", "4c", 0.0709, 0.25, 0.748], ["Se", "4c", 0.4073, 0.25, 0.2787], ["Se", "8d", 0.168, 0.5157, 0.2458]], "relaxed_in": "r²SCAN", "starting_structure": "a calculated one from the Materials Project"}, "ground_state": {"method": "r²SCAN", "program": "our DFT code", "energy_above_hull_meV_per_atom": 0, "magnetic_order": "none"}, "notes_on_the_results": {"notes": ["The remaining notes are on the crystal's structure and ground state.", "Learned potentials relaxed some other structures of this formula and put them higher, and DFT didn't calculate them, so one may still be lower."]}, "run_times": {"this_property": ["Our DFT code, r²SCAN single point with Bader charges (28 atoms, 72 k-points): 25 s on 16 vCPUs (AMD EPYC)."]}}